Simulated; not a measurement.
{"formula": "Sc4Co2Ir", "space_group": "R-3m", "property": "altermagnetism and spin splitting", "method": {"name": "r²SCAN", "program": "dft", "known_error": "Its classing of a given order agreed with a second analysis for all 137 antiferromagnets in our tests, so it is as sure as the calculated order and structure."}, "notes": ["The values leave out spin–orbit coupling.", "The remaining notes are on the crystal's structure and ground state.", "r²SCAN puts the magnetic metals Cr, Fe and Co too low in energy beside many of their compounds, so one that has been made can seem unstable, most of all where that element is among its competing phases."], "caution": "The crystal's structure or ground state is in some doubt; see the notes after the results.", "values": {"is_altermagnet": false, "largest_spin_moment_within_a_sphere_μB": 1.03}, "structure": {"cell": {"a": 4.454, "c": 21.636}, "sites": [["Sc", "6c", 0, 0, 0.1269], ["Sc", "6c", 0, 0, 0.3785], ["Co", "6c", 0, 0, 0.2533], ["Ir", "3a", 0, 0, 0]], "relaxed_in": "r²SCAN", "starting_structure": "a calculated one from the Alexandria database"}, "ground_state": {"method": "r²SCAN", "program": "dft", "energy_above_hull_meV_per_atom": 138, "magnetic_order": "antiferromagnetic"}, "notes_on_the_results": {"notes": ["In the calculated order, spins are opposed in 2/3 of the Co–Co pairs at 4.31 Å and in 2/3 at 4.45 Å. The real crystal's pattern can be another.", "It isn't an altermagnet, since a translation takes one spin's atoms to the other's, which makes the two spins' bands the same at every k-point. None of the orders that were searched is one.", "The remaining notes are on the crystal's structure and ground state.", "Only some starts reach its moments, and DFT often gives such a metal moments that the real one lacks, so this one's may not be real.", "In its magnetic order, a distortion strains the crystal by up to 0.6% and shifts atoms by up to 0.01 Å, which is averaged out in the structure that is given."]}}